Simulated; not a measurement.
{"formula": "SrY5S6", "space_group": "C2/m", "property": "optical response and colour of a metal", "method": {"name": "r²SCAN", "program": "dft", "known_error": "In our tests on 21 metals, its reflectance near 633 nm missed the measured one by 4 percentage points in the median, but by 19 to 28 in copper, TiN and AuAl₂, and in an earlier test by 38 in VN."}, "notes": ["The spectrum is that of independent particles, without local fields or spin–orbit coupling. The free electrons' damping isn't calculated, but taken as 0.1 eV. The transitions between bands are smeared by 0.1 eV, and their lifetimes, which would smooth peaks and dips, are left out.", "A reflectance is a flat surface's at normal incidence, and the colour is that of its mirror reflection in daylight. They and ε are means over polarisations. The film is free-standing and has that mean ε, and the sunlight is AM1.5G. The sphere is far smaller than the wavelength, and a value for a range is a mean over photon energy.", "The lowest plasmon is taken as the first energy at which ε₁ rises through zero with an ε₂ under 2, or under 5 if that zero is sharp. The strongest peak of energy loss can lie far higher."], "structure": {"cell": {"a": 6.847, "b": 11.867, "c": 6.862, "beta": 109.52}, "sites": [["Sr", "2a", 0, 0, 0], ["Y", "2d", 0, 0.5, 0.5], ["Y", "4g", 0, 0.3337, 0], ["Y", "4h", 0, 0.162, 0.5], ["S", "4i", 0.2579, 0, 0.7475], ["S", "8j", 0.2431, 0.3286, 0.7426]], "relaxed_in": "r²SCAN", "starting_structure": "a calculated one from the Alexandria database"}, "values": {"unscreened_plasma_energy_of_free_electrons_eV": 4.93, "least_unscreened_plasma_energy_over_polarisations_eV": 4.5, "polarisation_of_plasmon_and_onset": "in the direction in which the crystal conducts best", "lowest_plasmon_eV": 2.75, "interband_onset_eV": null, "width_of_clear_window_above_plasmon_eV": 1.36, "reflectance_percent": {"450 nm": 16, "550 nm": 71, "633 nm": 83, "650 nm": 85}, "permittivity_at_633_nm": {"ε1": -5.4, "ε2": 1.4}, "interband_ε2": {"0.5 eV": 54, "0.75 eV": 11, "1 eV": 4.2, "1.25 eV": 2.2, "1.5 eV": 1.5, "2 eV": 1.1, "3 eV": 0.94, "5 eV": 3.4}, "plasmonic_quality_−ε1/ε2_at_633_nm": 3.9, "colour_CIELAB": {"L*": 86, "a*": -5, "b*": 56, "C*": 57}, "sunlight_absorbed_by_an_opaque_piece_percent": 26, "daylight_through_a_10_nm_film_percent": 84, "width_of_hyperbolic_range_eV": 0.0, "absorption_of_a_small_sphere_in_water_um2_per_um3": {"400 to 700 nm": 60, "700 to 1350 nm": 3.4}, "mean_interband_ε2_from_800_to_2500_nm": 9.2}, "ground_state": {"method": "r²SCAN", "program": "dft", "energy_above_hull_meV_per_atom": 27, "magnetic_order": "none"}, "notes_on_the_results": {"notes": ["The free electrons' plasma energy is 4.93 eV (5.4 at 54° from a, 4.9 along b and 4.5 at 34° from c). The plasmon is given for light polarised in the direction in which the crystal conducts best. With the transitions between bands, the lowest plasmon lies at 2.75 eV, where that polarisation's ε₁ rises through zero and ε₂, with the free electrons' part, is 1.0.", "For light polarised in the direction in which the crystal conducts best, the ε₂ of the transitions between bands is already over 1 at 0.3 eV, the lowest energy that is looked at, so no onset is given. But it falls under 1 higher up. Counting only energies below 5 eV, it stays there longest from 1.91 eV, and that stretch ends at 4.12 eV. It stays under 1 from the plasmon up to 4.12 eV, which is a clear window of 1.36 eV.", "Between 0.5 and 5 eV, a small sphere of it in water absorbs with its most prominent peak at 2.17 eV, where its cross-section for each volume is 187 μm² per μm³ and ε is −3.4 + 1.2i. The sphere's plasmon needs ε₁ near −3.5 and a small ε₂."]}, "run_times": {"this_property": ["r²SCAN single point with independent-particle optics (12 atoms, 294 k-points, 159 bands, k·p interpolation between the k-points): 65 s on 16 vCPUs (AMD EPYC)."]}}